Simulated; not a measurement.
{"formula": "NiPtBi", "space_group": "P-3m1", "property": "Bader charges", "method": {"name": "r²SCAN+rVV10, with Bader's analysis of the density", "program": "our DFT code", "known_error": "In our tests on over 100 crystals, our DFT code's and VASP's mean charges of an element differed by 0.01 e in the median, and by about 0.3 e at most, in perchlorates, where our DFT code's match a calculation with all the electrons."}, "notes": ["A Bader charge is not an oxidation state: in a salt it's usually smaller, and in an alloy it also counts how the atoms share the space.", "Our own script averages the atoms' charges, and gives any maximum of the density on a bond between two like atoms of a non-metal or metalloid to those atoms.", "Electrons between the atoms, as in an electride, count as an atom's unless the density has a maximum there.", "The values leave out spin–orbit coupling."], "caution": "The crystal's structure or ground state is in some doubt; see the notes after the results.", "structure": {"cell": {"a": 4.04, "c": 8.304}, "sites": [["Ni", "2d", "1/3", "2/3", 0.0158], ["Pt", "2c", 0, 0, 0.1591], ["Bi", "2d", "1/3", "2/3", 0.6715]], "relaxed_in": "r²SCAN+rVV10", "starting_structure": "a calculated one from the Alexandria database"}, "values": {"mean_charges_e": {"Ni": 0.19, "Pt": -0.75, "Bi": 0.56}, "mean_basin_volumes_Å3": {"Ni": 10.8, "Pt": 20.4, "Bi": 27.5}}, "ground_state": {"method": "r²SCAN+rVV10", "program": "our DFT code", "energy_above_hull_meV_per_atom": 109, "magnetic_order": "ferromagnetic", "kind_of_order_is_decided_in_this_method": false}, "notes_on_the_results": {"notes": ["The remaining notes are on the crystal's structure and ground state.", "The magnetic order is undecided, since the lowest states are too close to rank with confidence. DFT often gives a metal weak moments that the real one lacks, so this one's may not be real."]}, "run_times": {"this_property": ["Our DFT code, r²SCAN+rVV10 single point with Bader charges (6 atoms, 882 k-points, spin-polarised): 29 s on 16 vCPUs (AMD EPYC)."]}}